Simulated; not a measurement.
{"molecule": "RhCl(PF3)2", "what": "The cross section and rate for the ionisation of chlorobis(trifluorophosphine)rhodium by electrons, with its polarisability, in the gas", "formula": "ClF6P2Rh", "ligands": {"PF3": "trifluorophosphine"}, "about": "Each species is calculated as one molecule in vacuum, in its lowest form found. Molecules are chosen to fill series, and some have never been made.", "series": ["The ions of RhCl(PF3)ₙ, in the gas"], "method": {"structure": "The lowest form found of the neutral, a singlet, from starts that the learned potential OrbMol-v2 proposed. It was relaxed in ωB97X-D3(BJ), in PySCF.", "cross_section": "The binary-encounter-Bethe (BEB) model of Kim and Rudd (Phys. Rev. A 50, 3954), a formula with no fitted constant, on the binding and kinetic energies of Hartree–Fock orbitals from PySCF 2.15.1. Those are in def2-TZVP. The level with the largest share (62%) of the orbital that ωB97X-D3(BJ)'s ion lacks is moved to ωB97M-V's vertical ionisation energy, as is any that lies above that, and the others keep Hartree–Fock's energies, which are often too deep. The rates depend strongly on those levels, so they're rougher than the peak. It's the total over all the ions that a collision gives, but leaves out excitation followed by autoionisation. Orbitals of like energies are listed together. Atoms beyond Ne have that basis uncontracted, and SBKJC core potentials, after Huo and Kim (Chem. Phys. Lett. 319, 576). Ionisation from those cores is left out.", "on_G₀W₀'s_levels": "The same sum, on ωB97X-D3(BJ)'s orbitals in that basis, with their binding energies from PySCF's G₀W₀ (density-fitted, by analytic continuation), and with no level moved. Each estimates a band of the photoelectron spectrum, without spin–orbit coupling, though beyond about 20 eV a real band often breaks up into satellites. Levels that DFT puts deeper than 40 eV only keep DFT's energies, and are marked so. A level's make-up is Löwdin's, in the free atoms' orbitals.", "dipole_and_polarisability": "ωB97M-V without its VV10 term, in PySCF, with all electrons in x2c-TZVPPall and diffuse functions. The polarisability is the electronic part alone, from the dipole in small static fields."}, "checks_against_measurements": ["On 1 measured peak cross section of a transition metal's compound, BEB on Hartree–Fock's levels is off by 0.30 Å² (2.0%), but that is too few to judge. BEB on G₀W₀'s levels is off by 9.7%.", "The rates, and the cross sections away from the peak, aren't checked.", "On 23 measured first photoelectron bands of transition metals' compounds (mostly closed shells), G₀W₀ is off by a mean of 0.25 eV (2.6%) and at most 0.7 eV, which passes the limit of 5% that was set beforehand. Their deeper levels aren't checked.", "On 16 measured polarisabilities (of hydrides, halides, three metallocenes and OsO4), ωB97M-V is off by a mean of 0.31 Å³ (3.6%), which passes the limit of 6% that was set beforehand, as do its trends. It had no case like this one, so this counts as unchecked."], "vertical_ionisation_energy_eV": {"ωB97M-V": 9.34, "PBE0-D3(BJ)": 9.24, "r²SCAN-D4": 9.15, "B2GP-PLYP-D3(BJ)": 9.56}, "Hartree–Fock_orbitals_[binding_eV,kinetic_eV,electrons]": [[10.7, 38.7, 2], [10.8, 46.2, 2, "moved to the ionisation energy"], [11.3, 47.8, 2], [12.5, 32.2, 2], [12.6, 69.4, 2], [13.3, 53.9, 2], [14.4, 59.8, 2], [15.9, 53.6, 2], [16.7, 52.5, 2], [19.3, 90.7, 6], [19.6, 88.0, 6], [20.8, 81.8, 8], [21.9, 70.5, 2], [22.4, 66.5, 2], [22.7, 74.7, 8], [26.2, 63.3, 4], [28.0, 15.6, 2], [45.7, 104.6, 8], [47.2, 92.5, 4], [65.5, 64.6, 6], [102.9, 43.1, 2], [717.8, 1013.4, 12]], "BEB_cross_section_Å²": {"10 eV": 0.0799, "12 eV": 0.519, "15 eV": 1.81, "20 eV": 4.22, "30 eV": 9.23, "50 eV": 14.7, "70 eV": 16.7, "100 eV": 17.4, "200 eV": 15.3, "500 eV": 9.8, "1000 eV": 6.17}, "its_peak": {"eV": 99, "Å²": 17.4}, "BEB_rate_coefficient_for_Maxwellian_electrons_m³_per_s": {"kT = 2 eV": {"value": 3e-16, "with_the_methods'_highest_and_lowest_ionisation_energies": [2.8e-16, 3.2e-16]}, "kT = 3 eV": {"value": 2.4e-15, "with_the_methods'_highest_and_lowest_ionisation_energies": [2.4e-15, 2.5e-15]}, "kT = 5 eV": {"value": 1.7e-14, "with_the_methods'_highest_and_lowest_ionisation_energies": [1.6e-14, 1.7e-14]}, "kT = 10 eV": {"value": 9.4e-14, "with_the_methods'_highest_and_lowest_ionisation_energies": [9.3e-14, 9.5e-14]}}, "on_G₀W₀'s_levels": {"G₀W₀_levels_[binding_eV,kinetic_eV,electrons,make-up]": [[9.3, 61.5, 2, "71% Rh 4d"], [9.7, 46.0, 2, "55% Cl 3p, 36% Rh 4d"], [10.2, 39.8, 2, "67% Cl 3p, 26% Rh 4d"], [10.6, 69.7, 2, "91% Rh 4d"], [11.6, 45.8, 2, "53% Rh 4d, 43% Cl 3p"], [11.7, 34.0, 2, "68% Cl 3p"], [12.4, 56.3, 2, "66% Rh 4d, 22% Cl 3p"], [14.6, 64.0, 2, "39% F 2p, 30% Rh 4d"], [14.7, 56.9, 2, "35% F 2p, 25% Rh 4d"], [16.5, 93.2, 4, "100% F 2p"], [16.9, 89.7, 6, "97% F 2p"], [17.2, 86.2, 2, "94% F 2p"], [18.1, 82.0, 8, "98% F 2p"], [19.2, 65.5, 2, "74% F 2p"], [19.7, 63.2, 2, "72% F 2p"], [20.2, 74.7, 8, "81% F 2p"], [23.3, 63.3, 4, "56% F 2p, 24% P 3s"], [23.7, 15.8, 2, "90% Cl 3s"], [39.0, 105.3, 8, "88% F 2s"], [40.6, 89.9, 4, "74% F 2s"], [56.8, 65.4, 2, "100% Rh 4p", "DFT's"], [58.1, 64.9, 4, "98% Rh 4p", "DFT's"], [91.0, 43.8, 2, "97% Rh 4s", "DFT's"], [675.8, 1012.8, 12, "100% F 1s", "DFT's"]], "BEB_cross_section_Å²": {"10 eV": 0.11, "12 eV": 0.906, "15 eV": 2.71, "20 eV": 6.01, "30 eV": 12.2, "50 eV": 18.3, "70 eV": 20.4, "100 eV": 20.9, "200 eV": 18.0, "500 eV": 11.4, "1000 eV": 7.13}, "its_peak": {"eV": 94, "Å²": 20.9}, "BEB_rate_coefficient_for_Maxwellian_electrons_m³_per_s": {"kT = 2 eV": 4.7e-16, "kT = 3 eV": 3.7e-15, "kT = 5 eV": 2.3e-14, "kT = 10 eV": 1.3e-13}, "agreement": "Its first level, at 9.26 eV, is 1% below ωB97M-V's vertical ionisation energy without its spin–orbit shift. Its peak is 20% above that on Hartree–Fock's levels, and its rate at kT = 3 eV is 50% above theirs."}, "in_ωB97M-V": {"dipole_moment_D": 2.79, "mean_polarisability_Å³": 14.4}, "atoms_in_ωB97X-D3(BJ)_Å": "Rh 0.000 0.000 0.000; Cl 1.780 0.467 1.306; F -2.874 0.524 1.218; P -1.340 0.588 1.478; F -1.239 2.043 1.990; F -1.291 -0.166 2.826; F -2.587 0.603 -1.822; P -1.579 -0.492 -1.363; F -1.136 -1.018 -2.764; F -2.612 -1.600 -1.002", "run_times": ["ωB97X-D3(BJ) relaxations of a neutral species, with its vibrations, and its single points in four functionals and with spin–orbit coupling, and its ions at that structure, its Hartree–Fock orbitals and its dipole in small fields, in PySCF (10 atoms): 2,197 s on 8 vCPUs (AMD EPYC).", "ωB97X-D3(BJ) single points of a neutral and its cation, with the neutral's Hartree–Fock orbitals and G0W0 levels, in PySCF (10 atoms): 276 s on 8 vCPUs (AMD EPYC)."]}